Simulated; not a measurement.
{"formula": "Ag2MgZr2F14", "space_group": "C2/m", "property": "electronic permittivity and Born charges", "method": {"name": "HSE06 perturbation theory, with the ions held, on the structure from r²SCAN, in its magnetic order and averaged over that order's domains", "program": "dft", "known_error": "In our tests of HSE06 on 15 magnetic insulators, beside four in which it gave no value or didn't finish, the electronic permittivity was typically 6% from the measured one, and no crystal's mean error was much over 10%, except in two compounds of Eu, whose values were 20 and 51% too high, but no tested crystal had a moment on a 4d or 5d metal."}, "notes": ["The indices and the reflectance, at normal incidence, hold well below the gap and above the vibrations, and the polarisability is by Clausius and Mossotti's relation. A single permittivity is a mean over directions, and the single index and the reflectance follow from the mean electronic permittivity. The principal indices are listed lowest first, and the birefringence is their spread.", "Tensors have x along a and y in the plane of a and b, and a Born tensor is that of the atom at its site's listed position, with a row for each direction of the field. An element's sites are numbered in the structure's order.", "The structure's stability wasn't tested in HSE06.", "The remaining notes are on the crystal's structure and ground state.", "r²SCAN can choose the wrong magnetic order, or give one to a crystal that really has none."], "caution": "Some of these results are doubtful; see the notes after them.", "structure": {"cell": {"a": 8.971, "b": 6.626, "c": 9.157, "beta": 91.02}, "sites": [["Ag", "4i", 0.1921, 0, 0.3872], ["Mg", "2a", 0, 0, 0], ["Zr", "4i", 0.3899, 0, 0.7965], ["F", "2b", 0, 0.5, 0], ["F", "2c", 0, 0, 0.5], ["F", "4i", 0.1892, 0, 0.8889], ["F", "4i", 0.4026, 0, 0.2863], ["F", "8j", 0.0848, 0.2019, 0.1396], ["F", "8j", 0.1855, 0.3198, 0.3779]], "relaxed_in": "r²SCAN", "starting_structure": "a guess, made by putting other elements into another crystal's structure, and relaxing or resizing it with learned potentials"}, "values": {"electronic_permittivity": 2.56, "refractive_index": 1.6, "principal_refractive_indices": [1.477, 1.624, 1.688], "birefringence": 0.211, "reflectance_below_the_gap": 0.053, "electronic_polarisability_Å3_per_formula_unit": 22.2, "electronic_permittivity_tensor": [[2.66, 0, -0.3], [0, 2.64, 0], [-0.3, 0, 2.37]], "born_charges_e": [{"site": "Ag", "mean": 2.38, "tensor": [[2.45, 0, -0.24], [0, 2.82, 0], [-0.44, 0, 1.87]]}, {"site": "Mg", "mean": 2.41, "tensor": [[2.35, 0, -0.43], [0, 2.39, 0], [-0.03, 0, 2.5]]}, {"site": "Zr", "mean": 5.0, "tensor": [[4.86, 0, -0.38], [0, 5.01, 0], [0.03, 0, 5.14]]}, {"site": "F1", "mean": -1.33, "tensor": [[-0.87, 0, -0.47], [0, -0.6, 0], [-0.98, 0, -2.52]]}, {"site": "F2", "mean": -0.81, "tensor": [[-1.24, 0, 0.36], [0, -0.43, 0], [0.55, 0, -0.77]]}, {"site": "F3", "mean": -1.24, "tensor": [[-1.98, 0, 0.72], [0, -0.71, 0], [0.64, 0, -1.05]]}, {"site": "F4", "mean": -1.41, "tensor": [[-2.68, 0, 0.9], [0, -0.57, 0], [0.93, 0, -0.99]]}, {"site": "F5", "mean": -1.18, "tensor": [[-0.73, -0.07, -0.02], [-0.14, -1.75, -0.32], [-0.15, -0.28, -1.05]]}, {"site": "F6", "mean": -1.26, "tensor": [[-0.66, -0.1, -0.36], [0.26, -1.87, 0.64], [-0.31, 0.65, -1.24]]}]}, "ground_state": {"method": "r²SCAN", "program": "dft", "energy_above_hull_meV_per_atom": 3, "magnetic_order": "antiferromagnetic"}, "notes_on_the_results": {"notes": ["Where the gap without exact exchange is narrow or closed, as it is here, HSE06's electronic permittivity can be far off.", "The remaining notes are on the crystal's structure and ground state.", "Without a U, the gap in r²SCAN of a compound with moments on an open d shell can be several times too narrow."]}, "run_times": {"this_property": ["HSE06 single point (38 atoms, 16 k-points, spin-polarised): 2.3 min on 16 vCPUs (Intel Xeon).", "HSE06 DFPT permittivity and Born charges with their ground state (38 atoms, 16 k-points, further k-points of its own for the field's response, spin-polarised): 25 min on 32 vCPUs (Intel Xeon).", "Together these used 14 vCPU-hours."]}}